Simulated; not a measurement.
{"formula": "Hf3Ni2PdAl3", "space_group": "P-62m", "property": "relaxed structure and formation energy", "method": {"name": "r²SCAN", "program": "dft", "known_error": "On alloys and other crystals with few anions or none in our tests, it missed measured formation enthalpies by 0.05 eV per atom and volumes by 1.5% on average. Its competing phases and elements may have used any of our builds. Put on one zero, their energies agreed within 0.13 meV per atom in nine of ten, but about one magnetic run in fifty ended in another state."}, "notes": ["A learned potential took the relaxation's first steps, and DFT finished it. No distortion of lower symmetry was looked for, except any that an order of spins or orbitals brings, so the crystal may be unstable against one.", "The values with spin–orbit coupling rest on a further run, with no atom moved. All the others leave it out.", "The hull is built from a list of measured and predicted phases of these elements, in the same method. Most of those were relaxed by a learned potential and then loosely by DFT, which in a few left the potential's cell as it was.", "In our tests the cohesive energies of 22 transition metals missed by 0.4 eV per atom on average, and a compound carries its elements' errors in proportion.", "The states at the Fermi level are averaged over about 0.1 eV.", "Our list of phases has no other structure of this formula, so none was compared."], "structure": {"cell": {"a": 6.94, "c": 3.474}, "sites": [["Hf", "3f", 0.4113, 0, 0], ["Ni", "2d", "1/3", "2/3", 0.5], ["Pd", "1a", 0, 0, 0], ["Al", "3g", 0.7368, 0, 0.5]], "relaxed_in": "r²SCAN", "before_relaxation": {"source": "a calculated one from the Open Quantum Materials Database", "space_group": "P-62m", "cell": {"a": 6.973, "c": 3.487}, "sites": [["Hf", "3f", 0.4101, 0, 0], ["Ni", "2d", "1/3", "2/3", 0.5], ["Pd", "1a", 0, 0, 0], ["Al", "3g", 0.7353, 0, 0.5]]}}, "values": {"formation_energy_eV_per_atom": -0.688, "energy_above_hull_meV_per_atom": 18, "cohesive_energy_eV_per_atom": 5.5, "band_gap_eV": 0.0, "states_at_fermi_level_per_eV_per_atom": 0.36, "unenhanced_sommerfeld_coefficient_mJ_per_K2_per_mol_of_atoms": 0.84, "density_g_per_cm3": 9.63, "volume_Å3_per_atom": 16.1, "magnetic_order": "none", "formation_energy_with_spin_orbit_eV_per_atom": -0.689, "band_gap_with_spin_orbit_eV": 0.0, "states_at_fermi_level_with_spin_orbit_per_eV_per_atom": 0.36, "dimensions_of_bonding": 3, "is_polar": false, "nearest_neighbours_Å": {"Pd–Al": 2.52, "Ni–Al": 2.59, "Hf–Ni": 2.72}, "neighbours": {"Hf": "4 Ni at 2.72 Å, 6 Al (2 at 2.85 and 4 at 3.05 Å), 1 Pd at 2.85 Å and 2 Hf at 3.47 Å", "Ni": "3 Al at 2.59 Å and 6 Hf at 2.72 Å", "Pd": "6 Al at 2.52 Å and 3 Hf at 2.85 Å", "Al": "2 Pd at 2.52 Å, 2 Ni at 2.59 Å and 6 Hf (2 at 2.85 and 4 at 3.05 Å)"}, "shortest_distances_of_other_pairs_Å": {"Al–Al": 3.16, "Ni–Ni": 3.47, "Pd–Pd": 3.47}, "lowest_mixture_of_other_formulas": [{"formula": "HfNiAl", "space_group": "P-62m", "share_of_atoms": 0.667, "formation_energy_eV_per_atom": -0.674, "structure_is_from": "the Materials Project"}, {"formula": "HfPdAl", "space_group": "P-62c", "share_of_atoms": 0.333, "formation_energy_eV_per_atom": -0.77, "structure_is_by_analogy": true}], "energy_above_that_mixture_meV_per_atom": 18}, "notes_on_the_results": {"notes": ["The formation energy is relative to hcp Hf, ferromagnetic fcc Ni, fcc Pd (ferromagnetic in r²SCAN, unlike the real metal; the moments lower that metal by about 10 meV per Pd atom) and fcc Al.", "No lower state came from starting with parallel or opposed spins."]}, "run_times": {"relaxation_and_ground_state": ["The learned potential PET-OMat, first guess at the structure, which DFT may not use (9 atoms): 9 s on 4 vCPUs (AMD EPYC).", "r²SCAN single point, 10 runs: from 12 s (9 atoms, 250 k-points, light settings) to 46 s (18 atoms, 5×5×5 k-mesh, spin-polarised, light settings) on 4 vCPUs (AMD EPYC), summing to 3.7 min.", "r²SCAN single point, 2 runs (18 atoms, 180 k-points, spin-polarised, light settings): 31 to 33 s each on 16 vCPUs (AMD EPYC).", "r²SCAN relaxation (9 atoms, 297 k-points, 4 steps): 21 s on 4 vCPUs (AMD EPYC).", "r²SCAN single point with band energies (9 atoms, 396 k-points, bands at 158 k-points): 11 s on 16 vCPUs (AMD EPYC).", "r²SCAN single point with density of states (9 atoms, 225 k-points, 1,800-point k-mesh for the density of states): 29 s on 4 vCPUs (AMD EPYC).", "r²SCAN+SOC single point with density of states (9 atoms, 225 k-points, 1,800-point k-mesh for the density of states): 21 s on 16 vCPUs (AMD EPYC).", "Together these used 44 vCPU-minutes."]}}